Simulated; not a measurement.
{"formula": "AsP", "space_group": "C2/m", "property": "point defect", "of": {"defect": "C on P's site"}, "method": {"name": "HSE06 supercell at one k-point, with the atoms held where r²SCAN+rVV10 left them after a search in PBEsol, and corrected for its size", "program": "VASP 6.6.1, with our DFT code for the band gap and the permittivities, and pydefect 0.10.1 for the correction", "known_error": "Only two deep acceptors' levels were checked, which were 0.06 and 0.13 eV deeper than measured; those tests had no host whose gap r²SCAN closes."}, "notes": ["Charges from +1 to −3 were calculated, in a supercell of 48 atoms whose images lie 11.0 Å apart. There, at one mean-value k-point, away from Γ, VASP relaxed 13 defect structures with PBEsol, and then, with r²SCAN+rVV10, the best at each charge that the defect held. A relaxation stops, often at its first step in the second functional, once it is predicted to gain under 4 meV more in the first or 8 meV in the second, and that gain is counted. One that runs out of steps may have up to 50 meV left. The size correction (after Kumagai and Oba) uses a static permittivity of 5.8 to 10.9 by axis, from our DFT code's perturbation theory with r²SCAN. That functional gives this crystal next to no gap, so the permittivity is a rough one, from a coarse k-mesh that avoids the points of high symmetry, and with the response to a field in HSE06.", "A shallow level's depth isn't the hybrid's own, since the model takes its mass and permittivity from the study in r²SCAN."], "caution": "Some of these results are doubtful; see the notes after them.", "structure": {"cell": {"a": 10.958, "b": 3.417, "c": 5.94, "beta": 122.3}, "sites": [["As", "4i", 0.1722, 0, 0.338], ["P", "4i", 0.3127, 0, 0.143]], "relaxed_in": "r²SCAN+rVV10", "starting_structure": "a calculated one from the Alexandria database"}, "values": {"host_band_gap_eV": 0.27, "stable_charges": [1, 0], "transition_levels": [{"charges": "+1/0", "above_valence_band_eV": 0.22, "below_conduction_band_eV": 0.04, "kind": "shallow donor"}]}, "ground_state": {"method": "r²SCAN+rVV10", "program": "our DFT code", "energy_above_hull_meV_per_atom": 56, "magnetic_order": "none"}, "notes_on_the_results": {"notes": ["VASP then ran HSE06 on two of the defect's structures and on the perfect cell, with the atoms held. Those are the states that were stable in r²SCAN or might become so, and the hybrid hasn't tested any other charge. The valence-band top is the perfect cell's highest level, moved by r²SCAN's step from its k-point to the true top, and the gap of 0.3 eV is HSE06's by our DFT code.", "As the Fermi level rises through the gap, the defect's charge goes from +1 to 0. (+1/0) is shallow: no deeper state of its electron was found, and a hydrogen-like model with a calculated band mass of 0.25 free-electron masses binds it by roughly 0.044 eV. No negative state was found to be stable in the gap (though the crossing (+1/−1) lies only 0.01 eV inside the conduction band).", "Counting from the valence-band top, the study from r²SCAN+rVV10's energies, in the same gap, has (+1/−1) at 0.21 eV.", "At a charge of +1, it has 2 P at 1.80 Å and 1 As at 1.99 Å, where P had 2 P at 2.28 Å and 1 As at 2.37 Å, and lies 0.7 Å off the site.", "With so narrow a gap in r²SCAN the bands are far from parabolic, so the band mass is rough, and so is a shallow level's depth. Only the nearest neighbours are listed, so longer bonds may be left out.", "In r²SCAN+rVV10 the crystal's bands meet or nearly do, so its step to the valence-band top is rough.", "The remaining notes are on the crystal's structure and ground state.", "Another structure of this formula, one from the Materials Project in space group C2/m too but with its atoms arranged differently, lies 31 meV per atom below the crystal.", "The ground state's bands, in r²SCAN+rVV10, touch or overlap only slightly, and that functional can close a real gap."]}, "run_times": {"this_property": ["Our DFT code, r²SCAN single point, 2 runs (4 atoms): 4 s (108 k-points) and 8 s (384 k-points) on 4 vCPUs (AMD EPYC).", "Our DFT code, r²SCAN single point (4 atoms, 2,304 k-points): 10 s on 16 vCPUs (AMD EPYC).", "Our DFT code, r²SCAN single point with band energies, 2 runs (4 atoms, 560 k-points): 8 s (bands at 614 k-points) and 15 s (bands at 2,242 k-points) on 16 vCPUs (AMD EPYC).", "Our DFT code, r²SCAN single point with band energies, 3 runs (4 atoms): from 7 s (225 k-points, bands at 4 k-points) to 11 s (560 k-points, bands at 30 k-points) on 4 vCPUs, summing to 27 s.", "Our DFT code, HSE06 single point with band energies, 4 runs (4 atoms, 189 k-points): from 63 s (bands at 5 k-points) to 99 s (bands at 11 k-points) on 16 vCPUs (Intel Xeon), summing to 5.5 min.", "Our DFT code, r²SCAN DFPT permittivity and Born charges with their ground state (4 atoms, 108 k-points): 3.5 min on 4 vCPUs (Intel Xeon).", "Our DFT code, HSE06 DFPT permittivity and Born charges with their ground state (4 atoms, 108 k-points): 27 min on 16 vCPUs (Intel Xeon).", "Our DFT code, r²SCAN DFPT Γ-point phonons with their ground state (4 atoms, 108 k-points): 15 s on 16 vCPUs (Intel Xeon).", "pydefect, finite-size charge corrections, 15 runs: 2 to 3 s each on 4 vCPUs (AMD EPYC), summing to 32 s.", "Its runs, timed or not, include those on the perfect crystal, and the semilocal search for the defect's structures."]}}